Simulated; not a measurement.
{"formula": "MnF2", "space_group": "P4_2/mnm", "property": "the electronic and static permittivities, Born charges and optical vibrations at Γ", "method": {"name": "the dielectric response, starting from the crystal as relaxed in PBE+D3", "program": "our DFT code", "run_in": "PBE+D3", "as_run": ["Our DFT code calculated the response to a field and the vibrations at Γ by perturbation theory in PBE+D3, for the relaxed crystal, in its magnetic order."], "by_quantity": ["birefringence: PBE+D3, of the electrons alone, at long wavelengths; in size", "refractive index: PBE+D3, of the electrons alone, at long wavelengths"], "in_general": "Perturbation theory gives the electronic permittivity and, except in most magnets, the Born charges. Where it can't take the ground state's functional, another stands in. Harmonic vibrations give the ions' part. Against measurements, r²SCAN's electronic permittivity was typically 5% off (HSE06's 2%), at worst 31% high or 66% low, and the top frequency 3%. Across 120 crystals, r²SCAN's static permittivity was typically 4% off below 20, and 21% above. Our DFT code gives the electrons' response and force constants. A repeat uses VASP. Our own scripts take slopes where runs give only forces or Berry phases, impose symmetry and sum rules, find the modes, and apply Gonze and Lee's formulas."}, "notes": ["Our DFT code calculated the response to a field and the vibrations at Γ by perturbation theory in PBE+D3, for the relaxed crystal, in its magnetic order."], "caution": "Some of these results are doubtful; see the notes after them.", "values": {"electronic_permittivity": 2.9, "static_permittivity": 9.3, "refractive_index": 1.703, "birefringence": 0.008, "lowest_optical_vibration_at_Γ_in_cm⁻¹": 51, "highest_vibration_at_Γ_without_the_longitudinal_shift_in_cm⁻¹": 452, "highest_vibration_at_Γ_with_the_longitudinal_shift_in_cm⁻¹": 467}, "structure": {"cell": {"a": 4.89, "c": 3.312}, "sites": [["Mn", "2a", 0, 0, 0], ["F", "4f", 0.303, 0.303, 0]], "relaxed_in": "PBE+D3", "starting_structure": "a measured one from the Crystallography Open Database"}, "notes_on_the_results": {"notes": ["Electronic permittivity ε∞, with the ions held: 2.91 in the plane of a and b and 2.88 along c, with a mean of 2.90. Well below the gap and above the vibrations, the mean gives a refractive index of 1.703, and the birefringence is 0.008, with the lower index for a field along c.", "Born charges in e, as means over directions: Mn +2.45 (principal values +2.14, +2.58 and +2.65), F −1.23 (principal values −1.68, −1.33 and −0.68).", "Static permittivity, with the ions free and the cell held: 9.39 in the plane of a and b and 9.16 along c, with a mean of 9.31. Of the 6.41 that the ions add to the mean, 2.89 comes from the vibration at 147 cm⁻¹ (kinetic energy 74% F and 26% Mn), 2.09 from that at 249 cm⁻¹ (59% F and 41% Mn) and 1.39 from that at 342 cm⁻¹ (83% F and 17% Mn). The polar vibrations' mean frequency, weighted by what each adds and taken over inverse squares, is 188 cm⁻¹.", "Optical vibrations at Γ, without the longitudinal shift, in cm⁻¹: 51, 110, 147* (×2), 211 (×2), 215, 247* (×2), 249*, 296, 303, 342* (×2), 452. Those marked * are infrared-active. The lowest one's kinetic energy is 100% F, and the highest one's 100% F. With the field that a long polar wave brings, the highest frequency in any direction is 467 cm⁻¹, and that vibration's kinetic energy is 70% F and 30% Mn."], "on_the_method": {"caveats": ["D3's coefficients change steeply with this crystal's size, which may have given it a false cell, energy, modulus or magnetic order."]}}, "run_times": {"this_calculation": ["Our DFT code, PBE+D3 DFPT Γ-point phonons, permittivity and Born charges with their ground state (6 atoms, 180 k-points, 360-point k-mesh for the field's response in a reduced basis, spin-polarised): 99 s on 16 vCPUs (Intel Xeon)."]}}